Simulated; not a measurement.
{"formula": "LaSeF", "space_group": "P6_3/mmc", "property": "elastic stiffness", "method": {"name": "r²SCAN, from the stresses under strains of about 1% with the atoms relaxed, at 0 K", "program": "dft", "known_error": "In our tests of r²SCAN on semiconductors and insulators without moments, the bulk modulus was typically 6% from the measured one (167 crystals), and the shear modulus 4%, mostly too high (57)."}, "notes": ["The constants are the independent ones, in Voigt's notation, with x along a and y in the plane of a and b.", "The first three moduli are a polycrystal's, as Hill's means of Reuss's and Voigt's bounds, and they give the sound speeds and the Debye temperature. The hydrostatic bulk modulus is a single crystal's, in the limit of zero pressure. The minimum conductivity is Cahill's estimate of what vibrations alone would carry in the same solid fully disordered, at high temperature, and isn't the crystal's.", "An elastically stable crystal can still have unstable vibrations.", "The remaining notes are on the crystal's structure and ground state.", "The gap in r²SCAN is typically 20 to 30% too narrow, by our tests."], "caution": "The crystal's structure or ground state is in some doubt; see the notes after the results.", "structure": {"cell": {"a": 4.223, "c": 8.247}, "sites": [["La", "2c", "1/3", "2/3", 0.25], ["Se", "2a", 0, 0, 0], ["F", "2d", "1/3", "2/3", 0.75]], "relaxed_in": "r²SCAN", "starting_structure": "a calculated one from the Materials Project"}, "values": {"bulk_modulus_GPa": 85.3, "shear_modulus_GPa": 45.0, "young_modulus_GPa": 115, "poisson_ratio": 0.28, "elastically_stable": true, "elastic_constants_GPa": {"C11": 165, "C12": 81.3, "C13": 44.4, "C33": 119, "C44": 45.8}, "density_g_per_cm3": 6.18, "hydrostatic_bulk_modulus_GPa": 82.8, "bulk_modulus_bounds_GPa": [82.8, 87.8], "shear_modulus_bounds_GPa": [44.6, 45.4], "universal_anisotropy_index": 0.14, "bulk_over_shear_modulus": 1.89, "young_moduli_along_x_y_z_GPa": [120, 120, 103], "linear_compressibilities_along_x_y_z_per_TPa": [2.94, 2.94, 6.19], "longitudinal_sound_speed_km_per_s": 4.85, "transverse_sound_speed_km_per_s": 2.7, "mean_sound_speed_km_per_s": 3.01, "debye_temperature_K": 323, "minimum_lattice_thermal_conductivity_W_per_m_K": 0.74}, "ground_state": {"method": "r²SCAN", "program": "dft", "energy_above_hull_meV_per_atom": 0, "magnetic_order": "none"}, "notes_on_the_results": {"notes": ["The remaining notes are on the crystal's structure and ground state.", "Only estimates put some other structures of this formula higher, so one may still be lower. They rest partly on a stored DFT result in the DFT code's r²SCAN+D4, shifted by a fit to the scale of the DFT code's r²SCAN, and partly on structures that a learned potential relaxed, and DFT didn't."]}, "run_times": {"this_property": ["r²SCAN relaxation in a fixed cell for the elastic constants, 2 runs (6 atoms, 196 k-points, 1 step): 7 s each on 4 vCPUs (AMD EPYC).", "r²SCAN relaxation in a fixed cell for the elastic constants, 2 runs (6 atoms, 196 k-points): 7 s (4 steps) and 12 s (5 steps) on 16 vCPUs (AMD EPYC).", "Together these used 6.0 vCPU-minutes."]}}